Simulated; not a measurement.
{"formula": "Ca2BiO2(AsO4)", "space_group": "Cmc2_1", "property": "point defect", "of": {"defect": "Si on As's site"}, "method": {"name": "r²SCAN supercell at one k-point, searched from several starting structures in PBEsol, corrected for its size, and set against HSE06's band edges", "program": "VASP 6.6.1, with our DFT code for the band edges and the permittivity, and pydefect 0.10.1 for the correction", "known_error": "Twenty-four acceptors' levels were 0.26 eV from measured ones on average, and mostly too deep, and localised holes were up to 0.8 eV too deep; formation energies were 0.5 eV off for Schottky and Frenkel pairs, nearly all in halides, and a like calculation of neutral oxygen vacancies was 0.8 eV off."}, "notes": ["Charges from +1 to −1 were calculated, in a supercell of 80 atoms whose images lie 10.5 Å apart. There, at one mean-value k-point, away from Γ, VASP relaxed nine defect structures with PBEsol, and then, with r²SCAN, the best at each charge that the defect held. A relaxation stops, often at its first step in the second functional, once it is predicted to gain under 4 meV more in the first or 8 meV in the second, and that gain is counted. One that runs out of steps may have up to 50 meV left. The size correction (after Kumagai and Oba) uses a static permittivity of 9.8 to 14.9 by axis.", "Only the nearest neighbours are listed, so longer bonds may be left out. In such a compound of Bi, HSE06's gap may be too wide as well as too narrow, and the levels' depths err with it. The edges' error also passes into the formation energies of charged states, and of those with a shallow or localised carrier.", "The remaining notes are on the crystal's structure and ground state.", "With spin–orbit coupling a gap in r²SCAN is usually too narrow, so it needn't be nearer the real one than the gap without."], "caution": "Some of these results are doubtful; see the notes after them.", "values": {"host_band_gap_eV": 4.53, "stable_charges": [0, -1], "further_charges_may_be_stable": true, "transition_levels": [{"charges": "0/-1", "above_valence_band_eV": 0.99, "below_conduction_band_eV": 3.54, "kind": "hole localised at the defect"}], "formation_energy_with_fermi_level_at_valence_band_top_eV": {"0": 1.04, "-1": 2.03}, "formation_energy_with_fermi_level_in_mid_gap_eV": -0.23, "growth_for_these_energies": {"favours_the_defect": "most", "chemical_potentials_from_elements_at_0_K_eV": {"Si": -7.7, "As": -3.7}, "in_equilibrium_with": ["O₂ gas at 1000 K and 1 bar", "solid CaBi₂O₄ from the Materials Project", "solid Bi₁₂SiO₂₀ from the Materials Project", "solid Ca₂SiO₄ from the Materials Project"]}, "unpaired_electrons": {"0": 1, "-1": 0}, "capture_of_a_carrier": {"charge_before": 0, "captures": "electron", "zero_phonon_line_eV": 3.54, "relaxation_energy_eV": 1.23, "mean_phonon_energy_meV": 59, "huang_rhys_factor": 20.9, "classical_barrier_to_nonradiative_capture_eV": 1.09, "emission_peak_if_radiative_eV": 2.31, "emission_width_at_300_K_eV": 0.7}}, "structure": {"cell": {"a": 8.872, "b": 11.927, "c": 5.553}, "sites": [["Ca", "8b", 0.1973, 0.1061, 0], ["Bi", "4a", 0, 0.4099, 0.0096], ["As", "4a", 0, 0.1821, 0.4561], ["O", "4a", 0, 0.0522, 0.3276], ["O", "4a", 0, 0.1823, 0.7599], ["O", "8b", 0.1523, 0.4977, 0.7498], ["O", "8b", 0.1566, 0.2447, 0.344]], "relaxed_in": "r²SCAN", "starting_structure": "a measured one from the Crystallography Open Database"}, "ground_state": {"method": "r²SCAN", "program": "our DFT code", "energy_above_hull_meV_per_atom": 0, "magnetic_order": "none"}, "notes_on_the_results": {"notes": ["Aligned by the mean electrostatic potential, HSE06's valence-band top lies 0.47 eV below r²SCAN's, and its conduction-band bottom 0.28 eV above r²SCAN's, whose gap is 3.78 eV with the supercell's settings. These values leave out spin–orbit coupling, which narrows the ground state's gap by 0.35 eV. Unless it is said below, a deep level stays put while those edges move, so its depth changes by that edge's shift.", "At the level (0/−1) the hole is localised on a pair of O that were 2.65 Å apart. Its energy is taken from the orbital that it empties, in the distorted cell with that orbital filled, since r²SCAN would spread it out, and moves with the valence-band top from r²SCAN to HSE06. It isn't known whether the defect can turn positive, since no starting structure put a second hole into the first one's distortion.", "At a charge of −1, it has 4 O at 1.64 Å, where As had 4 O at 1.70 Å. At a charge of 0 the defect has the localised hole. It is shared by two O, which close from 2.65 to 2.44 Å and hold 49% and 41% of its orbital.", "At a charge of 0 the defect can capture an electron from the conduction-band bottom, which frees 3.54 eV. The atoms then move, by 3.5 amu^½ Å in mass-weighted distance, and give 1.23 eV to phonons, so the emission peaks at 2.31 eV. Of that relaxation, 0.38 eV is the correction for the cell's size, mostly for the ions' polarisation beyond it. The motion and its forces are only those within the cell. By the forces that set off that motion, the phonons' mean energy is 59 meV, and so the Huang–Rhys factor is 21. That makes the band 0.63 eV wide at half its height in the cold, and 0.70 eV at 300 K. The two states' parabolas cross 1.1 eV up, which is the classical barrier to capture without light. Any error in HSE06's gap passes into these energies. Stiff modes rule the phonons' mean energy, so the Huang–Rhys factor is a lower bound. The electron is taken from its band's edge, though by this method it first traps itself in this crystal, by 0.82 eV, which would lower the zero-phonon line by as much. In our tests in GaN, this method's emission peaks were 0.15 to 0.9 eV too low.", "By this method a hole also traps itself in the perfect crystal, by 0.53 eV, so no more than the rest of its depth binds it to the defect.", "O₂ is taken as no richer than at 1000 K and 1 bar, and all else is at 0 K. With the Fermi level less than 2.50 eV below the conduction-band bottom its energy is below zero, so it would form until it had pushed the Fermi level back.", "The remaining notes are on the crystal's structure and ground state.", "Without spin–orbit coupling, a wide gap in r²SCAN of an oxide of Bi is typically within about 10% of the measured edge of absorption."]}, "run_times": {"this_property": ["Our DFT code, r²SCAN single point (20 atoms, 36 k-points): 14 s on 4 vCPUs (AMD EPYC).", "Our DFT code, HSE06 single point with band energies (20 atoms, 36 k-points, bands at 2 k-points): 82 s on 16 vCPUs (AMD EPYC).", "Our DFT code, r²SCAN single point with band energies (20 atoms, 64 k-points, bands at 4 k-points): 23 s on 4 vCPUs (AMD EPYC).", "Our DFT code, r²SCAN DFPT Γ-point phonons, permittivity and Born charges with their ground state (20 atoms, 36 k-points, further k-points of its own for the field's response): 98 s on 4 vCPUs (AMD EPYC 9R45).", "pydefect, finite-size charge corrections, 15 runs: 2 to 3 s each on 4 vCPUs, summing to 33 s.", "Its runs, timed or not, include those on the perfect crystal, and any on an element, but not those behind its hull of competing phases."]}}